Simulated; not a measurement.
{"formula": "Sr3B6O11F2", "space_group": "P2_1", "property": "refractive index and optical absorption", "method": {"name": "r²SCAN by independent particles, moved to HSE06's gap, without excitons, local fields, phonons or spin–orbit coupling", "program": "dft", "known_error": "In our tests on 54 crystals with direct gaps over 1.2 eV, it missed the refractive index measured below the gap by 3% on average, while Abbe numbers were about a quarter too high, and absorption near the edge was often only half the measured."}, "notes": ["The onsets share the error of HSE06's gap. In our tests on 19 crystals other than halides to which it gave over 6 eV, HSE06 missed the measured gap, mostly an edge of absorption, by 0.65 eV on average, and was usually too narrow.", "The remaining notes are on the crystal's structure and ground state.", "The gap in r²SCAN is typically 20 to 30% too narrow, by our tests."], "structure": {"cell": {"a": 6.386, "b": 8.251, "c": 9.391, "beta": 101.55}, "sites": [["Sr", "2a", 0.0192, 0, 0.2369], ["Sr", "2a", 0.4354, 0.6391, 0.4683], ["Sr", "2a", 0.4536, 0.1555, 0.9474], ["B", "2a", 0.0094, 0.3154, 0.4439], ["B", "2a", 0.0698, 0.6382, 0.1436], ["B", "2a", 0.1044, 0.8607, 0.9369], ["B", "2a", 0.1078, 0.0988, 0.6272], ["B", "2a", 0.27, 0.3782, 0.2101], ["B", "2a", 0.3289, 0.8543, 0.7334], ["O", "2a", 0.0135, 0.1935, 0.7277], ["O", "2a", 0.0518, 0.4772, 0.4487], ["O", "2a", 0.0779, 0.0367, 0.9571], ["O", "2a", 0.0881, 0.292, 0.1628], ["O", "2a", 0.136, 0.7843, 0.079], ["O", "2a", 0.1622, 0.2111, 0.5148], ["O", "2a", 0.1809, 0.7518, 0.6281], ["O", "2a", 0.2726, 0.5435, 0.2003], ["O", "2a", 0.2959, 0.8265, 0.8785], ["O", "2a", 0.3075, 0.0237, 0.692], ["O", "2a", 0.4518, 0.295, 0.2727], ["F", "2a", 0.3357, 0.4404, 0.9021], ["F", "2a", 0.3722, 0.9209, 0.3884]], "relaxed_in": "r²SCAN", "starting_structure": "a measured one from the Crystallography Open Database"}, "values": {"refractive_index_at_long_wavelengths": 1.61, "electronic_permittivity": 2.59, "refractive_index_at_589_nm": 1.62, "refractive_index_at_589_nm_by_polarisation": {"at 24° from c": 1.59, "at 35° from a": 1.63, "along b": 1.63}, "birefringence_at_long_wavelengths": 0.039, "birefringence_at_589_nm": 0.04, "abbe_number": 88, "onset_of_direct_absorption_at_1_per_μm_eV": 8.14, "onset_above_band_gap_eV": 0.9, "onset_of_direct_absorption_at_10_per_μm_eV": 8.83, "direct_absorption_at_589_nm_per_μm": 0, "efficiency_of_an_ideal_solar_cell_0.5_μm_thick_by_direct_absorption_percent": 0.0}, "ground_state": {"method": "r²SCAN", "program": "dft", "energy_above_hull_meV_per_atom": 0, "magnetic_order": "none"}, "notes_on_the_results": {"notes": ["Every transition is moved up by 1.16 eV, which makes the least direct gap 7.24 eV, as in HSE06. That is also its band gap.", "The transition across r²SCAN's least direct gap, at Γ, is weak: its Kane energy 2|p|²/m is 0.01 eV, as a mean over polarisations. The first transition at that point whose mean Kane energy is 1 eV or more lies 1.16 eV higher.", "Direct absorption that is under 1 per μm, but can still matter in a thick piece, begins at the least direct gap of 7.24 eV.", "The polarisations' onsets lie close together: their spread, from where one reaches 1 per μm to where all do, is 0.03 eV.", "Up to 14 eV, the mean ε₂, smoothed, has a peak of 2.6 at 11.8 eV."]}, "run_times": {"this_property": ["HSE06 single point (44 atoms, 12 k-points): 26 s on 16 vCPUs (AMD EPYC).", "r²SCAN single point with independent-particle optics, 2 runs (44 atoms, 36 k-points): 31 s (1 k-point for the optics, 111 empty bands) and 11 min (150 empty bands) on 16 vCPUs (AMD EPYC).", "Together these used 3.3 vCPU-hours."]}}